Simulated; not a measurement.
{"formula": "Sc2RhGe3", "space_group": "Cm", "property": "plasma frequency and Fermi velocity", "method": {"name": "r²SCAN", "program": "The DFT code and BoltzTraP2 26.3.1", "known_error": "In our tests on 28 metals, its plasma frequencies missed the measured ones by 13% in the median and were mostly too high, most of all in the magnets Fe and FeSn, at 1.7 and 2.6 times the measured."}, "notes": ["BoltzTraP2 interpolated the bands from 1411 irreducible k-points. The sums over the Fermi surface are at 300 K, without spin–orbit coupling. The plasma frequency is Drude's, unscreened. All electrons are taken to have one mean free path λ, which isn't calculated. Correlations that make electrons heavier are left out."], "values": {"plasma_frequency_eV": 3.29, "rms_fermi_velocity_1e5_m_per_s": 3.75, "resistivity_times_mean_free_path_1e-16_ohm_m2": 18.5, "lowest_plasma_frequency_eV": 2.86, "highest_plasma_frequency_eV": 3.74, "resistivity_times_mean_free_path_along_best_axis_1e-16_ohm_m2": 15.1, "resistivity_times_mean_free_path_along_worst_axis_1e-16_ohm_m2": 23.5}, "structure": {"cell": {"a": 9.869, "b": 4.255, "c": 6.527, "beta": 129.86}, "sites": [["Sc", "2a", 0, 0, 0], ["Sc", "2a", 0.1063, 0, 0.6002], ["Rh", "2a", 0.3761, 0, 0.5654], ["Ge", "2a", 0.3857, 0, 0.1921], ["Ge", "2a", 0.6836, 0, 0.9467], ["Ge", "2a", 0.7254, 0, 0.4101]], "relaxed_in": "r²SCAN", "starting_structure": "a calculated one from the Alexandria database"}, "ground_state": {"method": "r²SCAN", "program": "dft", "energy_above_hull_meV_per_atom": 102, "magnetic_order": "none"}, "notes_on_the_results": {"notes": ["The plasma frequency is 3.74 eV at 13° from the normal to the bc plane, 3.20 along b and 2.86 at 13° from c, with a root mean square of 3.29. On their own k-mesh, these sums have 0.51 states per eV and atom at the Fermi level.", "The resistivity times λ is 15.1 × 10⁻¹⁶ Ω m² at 12° from the normal to the bc plane, 18.6 along b and 23.5 at 12° from c, with a harmonic mean of 18.5."]}, "run_times": {"this_property": ["r²SCAN single point with band energies (6 atoms, 450 k-points, bands at 205 k-points): 66 s on 4 vCPUs (Intel Xeon).", "r²SCAN single point with band energies, 4 runs (6 atoms, 450 k-points): from 17 s (bands at 320 k-points) to 29 s (bands at 1,411 k-points) on 16 vCPUs (Intel Xeon), summing to 1.7 min.", "BoltzTraP2, band interpolation and Boltzmann transport, 3 runs (6 atoms): from 4 s (4 bands, 205 irreducible k-points) to 8 s (5 bands, 1,411 irreducible k-points) on 4 vCPUs (AMD EPYC), summing to 17 s.", "Together these used 32 vCPU-minutes."]}}